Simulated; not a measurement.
{"formula": "CuHg2AlTe4", "space_group": "Pmn2_1", "property": "point defect", "of": {"defect": "Hg on Cu's site"}, "method": {"name": "r²SCAN+rVV10 supercell at one k-point, searched from several starting structures in PBEsol, corrected for its size, and set against HSE06's band edges", "program": "VASP 6.6.1, with our DFT code for the band edges and the permittivity, and pydefect 0.10.1 for the correction"}, "notes": ["Charges from +1 to −1 were calculated, in a supercell of 48 atoms whose images lie 10.6 Å apart. There, at one mean-value k-point, away from Γ, VASP relaxed eight defect structures with PBEsol, and then, with r²SCAN+rVV10, the best at each charge that the defect held. A relaxation stops, often at its first step in the second functional, once it is predicted to gain under 4 meV more in the first or 8 meV in the second, and that gain is counted. One that runs out of steps may have up to 50 meV left. The size correction (after Kumagai and Oba) uses a static permittivity of 13.6 to 15.5 by axis, from our DFT code's perturbation theory with r²SCAN. That functional gives this crystal a direct gap of only 0.54 eV, so the permittivity is a rough one, from a coarse k-mesh that avoids the points of high symmetry.", "Only the nearest neighbours are listed, so longer bonds may be left out.", "The remaining notes are on the crystal's structure and ground state.", "The ground state's two gaps alone don't show whether spin–orbit coupling has inverted the bands.", "r²SCAN+rVV10 puts Cu's and Ag's filled d levels too high, so such a compound's gap is typically 0.6 to 1.1 eV too narrow, and can close.", "With spin–orbit coupling a gap in r²SCAN+rVV10 is usually too narrow, unless the bands are inverted, so it needn't be nearer the real one than the gap without."], "caution": "Some of these results are doubtful; see the notes after them.", "structure": {"cell": {"a": 8.758, "b": 7.67, "c": 7.291}, "sites": [["Cu", "2a", 0, 0.1577, 0], ["Hg", "4b", 0.2475, 0.3282, 0.4918], ["Al", "2a", 0, 0.8324, 0.4999], ["Te", "2a", 0, 0.1446, 0.6475], ["Te", "2a", 0, 0.8524, 0.1398], ["Te", "4b", 0.244, 0.3191, 0.1053]], "relaxed_in": "r²SCAN+rVV10", "starting_structure": "a calculated one from the Alexandria database"}, "values": {"stable_charges": null, "transition_levels": null, "formation_energy_with_fermi_level_at_valence_band_top_eV": null, "formation_energy_with_fermi_level_in_mid_gap_eV": null}, "ground_state": {"method": "r²SCAN+rVV10", "program": "our DFT code", "energy_above_hull_meV_per_atom": 7, "magnetic_order": "none"}, "notes_on_the_results": {"notes": ["The band edges are HSE06's, by our DFT code, 1.0 eV apart. Aligned by the mean electrostatic potential, HSE06's valence-band top lies 0.31 eV below r²SCAN+rVV10's, and its conduction-band bottom 0.18 eV above r²SCAN+rVV10's, whose gap is 0.52 eV with the supercell's settings. These values leave out spin–orbit coupling, which narrows the ground state's gap by 0.19 eV. Unless it is said below, a deep level stays put while those edges move, so its depth changes by that edge's shift.", "The defect's levels aren't settled, since at a charge of −1 the whole cell rearranged. Started from the same rearrangement, the perfect supercell gains nothing that matters in PBEsol, so the rearrangement is the defect's own, and reaches too far for this cell.", "The study goes on without counting those runs of the defect, so none of the numbers below is settled. That leaves no calculated state at a charge of −1, though one there may be stable. It may lie far lower, so any formation energy below may be far too high, and any charge beyond those that were calculated is a guess. As the Fermi level rises through the gap, the defect's charge goes from +1 to 0. (+1/0) is shallow: no deeper state of its electron was found, and a hydrogen-like model with a calculated band mass of 0.086 free-electron masses binds it by under 0.01 eV.", "At a charge of +1, it has 4 Te at 2.79 to 2.85 Å, where Cu had 4 Te at 2.55 to 2.59 Å.", "Formation energy, not settled: 0.27 eV with the Fermi level in mid-gap (−0.24 eV at the valence-band top and 0.77 eV at the conduction-band bottom), under the conditions of growth that favour the defect most, with chemical potentials, counted from the elements at 0 K, of 0.00 eV for Hg and 0.00 eV for Cu, in equilibrium with elemental Cu, solid CuAlTe₂ from the Materials Project and solid HgAl₂Te₄ from the Materials Project. Under the conditions that favour it least, it costs 0.18 eV more. Where the energy is below zero, the defect would form until it had moved the Fermi level. These energies put the crystal 7 meV per atom above its competing phases of other formulas, which is within the functional's error, so it is taken as level with them, which narrows the chemical potentials' range or fixes them.", "At a charge of −1 at least one starting structure didn't settle, or rearranged the whole cell, and is left out. At a charge of −1 the extra electrons spread widely from each of the search's usual starting structures that settled in PBEsol, whose conduction band lies too low. So three distorted starting structures were relaxed again at a k-point where that band lies 0.32 eV higher. The lowest structure that kept those electrons localised is the best at that charge back at the usual k-point, but its distortion reaches too far for this cell. A DX centre isn't ruled out.", "These further numbers aren't settled. A state at a charge of −1 isn't counted, since the whole cell rearranged. If it is counted, then by r²SCAN+rVV10's own states, at +1 and −1, (+1/−1) lies 0.04 eV below the conduction-band bottom."], "on_the_method": {"known_error": "This sort of defect wasn't checked systematically, but donors' levels deeper than 0.1 eV were 0.4 eV from measured ones on average, and anion vacancies' 0.6 eV; formation energies were 0.5 eV off for Schottky and Frenkel pairs, nearly all in halides, and a like calculation of neutral oxygen vacancies was 0.8 eV off."}}, "run_times": {"this_property": ["Our DFT code, r²SCAN single point, 2 runs (16 atoms): 10 s (24 k-points) and 51 s (96 k-points) on 4 vCPUs.", "Our DFT code, r²SCAN single point with band energies, 2 runs (16 atoms): 12 s (54 k-points, bands at 4 k-points) and 19 s (48 k-points, bands at 74 k-points) on 16 vCPUs (Intel Xeon).", "Our DFT code, r²SCAN single point with band energies (16 atoms, 48 k-points, bands at 4 k-points): 52 s on 4 vCPUs (Intel Xeon Platinum 8488C).", "Our DFT code, HSE06 single point with band energies (16 atoms, 36 k-points, bands at 1 k-point): 3.7 min on 32 vCPUs (Intel Xeon).", "Our DFT code, HSE06 single point (16 atoms, 36 k-points): 1.9 min on 32 vCPUs (Intel Xeon).", "Our DFT code, r²SCAN DFPT permittivity and Born charges with their ground state (16 atoms, 3×3×3 k-mesh): 8.8 min on 16 vCPUs (AMD EPYC).", "Our DFT code, r²SCAN DFPT Γ-point phonons with their ground state (16 atoms, 3×3×3 k-mesh): 1.7 h on 16 vCPUs (AMD EPYC).", "pydefect, finite-size charge corrections, 12 runs: 2 to 3 s each on 4 vCPUs (Intel Xeon), summing to 27 s.", "Its runs, timed or not, include those on the perfect crystal, and any on an element, but not those behind its hull of competing phases."]}}